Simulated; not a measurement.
{"formula": "CaAgGa6", "space_group": "P4/mmm", "property": "optical response and colour of a metal", "method": {"name": "r²SCAN", "program": "dft", "known_error": "In our tests on 21 metals, its reflectance near 633 nm missed the measured one by 4 percentage points in the median, but by 19 to 28 in copper, TiN and AuAl₂, and in an earlier test by 38 in VN."}, "notes": ["The spectrum is that of independent particles, without local fields or spin–orbit coupling. The free electrons' damping isn't calculated, but taken as 0.1 eV. The transitions between bands are smeared by 0.1 eV, and their lifetimes, which would smooth peaks and dips, are left out.", "A reflectance is a flat surface's at normal incidence, and the colour is that of its mirror reflection in daylight. They and ε are means over polarisations. The film is free-standing and has that mean ε, and the sunlight is AM1.5G. The sphere is far smaller than the wavelength, and a value for a range is a mean over photon energy. The dip is the lowest clear local minimum from 390 to 750 nm, and its place is only rough.", "The lowest plasmon is taken as the first energy at which ε₁ rises through zero with an ε₂ under 2, or under 5 if that zero is sharp. The strongest peak of energy loss can lie far higher. Over 8 eV ε₁ often grazes zero, so the plasmon can be many eV wide, and another zero could have counted. Its energy hasn't been tested against measurement."], "values": {"unscreened_plasma_energy_of_free_electrons_eV": 5.57, "least_unscreened_plasma_energy_over_polarisations_eV": 3.71, "polarisation_of_plasmon_and_onset": "across c", "lowest_plasmon_eV": 13.04, "interband_onset_eV": null, "reflectance_percent": {"450 nm": 64, "550 nm": 62, "633 nm": 62, "650 nm": 62}, "permittivity_at_633_nm": {"ε1": -6.5, "ε2": 23}, "dip_in_reflectance": {"wavelength_nm": 510, "reflectance_percent": 60}, "interband_ε2": {"0.5 eV": 68, "0.75 eV": 41, "1 eV": 34, "1.25 eV": 29, "1.5 eV": 24, "2 eV": 22, "3 eV": 20, "5 eV": 4.7}, "plasmonic_quality_−ε1/ε2_at_633_nm": 0.28, "colour_CIELAB": {"L*": 83, "a*": 1, "b*": -1, "C*": 2}, "sunlight_absorbed_by_an_opaque_piece_percent": 32, "daylight_through_a_10_nm_film_percent": 20, "width_of_hyperbolic_range_eV": 0.0, "absorption_of_a_small_sphere_in_water_um2_per_um3": {"400 to 700 nm": 11, "700 to 1350 nm": 4.2}, "mean_interband_ε2_from_800_to_2500_nm": 36}, "structure": {"cell": {"a": 4.498, "c": 7.778}, "sites": [["Ca", "1a", 0, 0, 0], ["Ag", "1b", 0, 0, 0.5], ["Ga", "2h", 0.5, 0.5, 0.1568], ["Ga", "4i", 0, 0.5, 0.3229]], "relaxed_in": "r²SCAN", "starting_structure": "a calculated one from the Alexandria database"}, "ground_state": {"method": "r²SCAN", "program": "dft", "energy_above_hull_meV_per_atom": 20, "magnetic_order": "none"}, "notes_on_the_results": {"notes": ["The free electrons' plasma energy is 5.57 eV (6.3 across c and 3.7 along c). The plasmon is given for light polarised across c, where the crystal conducts best. With the transitions between bands, the lowest plasmon lies at 13.04 eV, where that polarisation's ε₁ rises through zero and ε₂, with the free electrons' part, is 0.37.", "For light polarised across c, the ε₂ of the transitions between bands is already over 1 at 0.3 eV, the lowest energy that is looked at, so no onset is given. A clear window, in which it stays under 1 just above the plasmon, is looked for only where the plasmon lies under 5 eV.", "At 633 nm, by axis, ε is −13 + 25i across c and 6.4 + 19i along c. Depending on the polarisation, it reflects 68% across c and 48% along c, a contrast of 20 points.", "The absorption of a small sphere of it in water has no strong, clear peak between 0.5 and 5 eV, but rises to 86 μm² per μm³ by 5 eV. The sphere's plasmon needs ε₁ near −3.5 and a small ε₂.", "From 1.55 eV to 2.81 eV, ε₁ is negative for one polarisation and positive for another, and that is the widest of several such stretches. But to count as hyperbolic it has to be larger in size than ε₂ in both, and no such range is 0.05 eV wide. Within that stretch it comes nearest at 2.04 eV, where ε is −13 + 24i across c and 8.4 + 20i along c."]}, "run_times": {"this_property": ["r²SCAN single point with independent-particle optics (8 atoms, 384 k-points, 192-point k-mesh for the optics, 105 bands, k·p interpolation between the k-points): 56 s on 4 vCPUs (AMD EPYC)."]}}